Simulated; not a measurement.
{"formula": "Fe6Ni5Pt", "space_group": "Cmmm", "property": "magnetic ground state among collinear orders", "method": {"name": "r²SCAN", "program": "dft", "known_error": "On metals of V to Ni other than oxides and halides in our tests, it told rightly whether a magnet has a net moment or is an antiferromagnet in 82 of 96, made strong magnets' net moments 14% too large on average, and gave moments to 13 of 22 that have no magnetic order. Its competing phases and elements may have used any of our builds. Put on one zero, their energies agreed within 0.13 meV per atom in nine of ten, but about one magnetic run in fifty ended in another state."}, "notes": ["The moments are spins alone, and a site's is that within a sphere whose radius is about 0.4 of its atom's shortest bond.", "A label such as Fe1 counts that element's sites, in the structure's order.", "The values with spin–orbit coupling rest on a further run, with no atom moved and the spins started along c. All the others leave it out.", "Moments that are too large can reverse the polarisation's sign, as they do in iron.", "r²SCAN puts the magnetic metals Cr, Fe and Co too low in energy beside many of their compounds, so one that has been made can seem unstable, most of all where that element is among its competing phases.", "In our tests r²SCAN made most magnetic metals' net moments too large, a few by over half. A weak moment can be several times too large, and even a large one may not be real."], "caution": "Some of these results are doubtful; see the notes after them.", "values": {"magnetic_order": "ferromagnetic", "kind_of_order_is_decided_in_this_method": true, "net_moment_μB_per_formula_unit": 21.08, "magnetisation_T": 1.76, "site_moments_μB": {"Fe1": 3.02, "Fe2": 2.98, "Ni1": 0.8, "Ni2": 0.8, "Ni3": 0.75, "Pt": 0.35}, "spin_polarisation_at_fermi_level_percent": -49, "with_spin_orbit": {"sizes_of_spin_moments_μB": {"Fe": 2.99, "Ni": 0.78, "Pt": 0.36}, "net_spin_moment_μB_per_formula_unit": 21.11}, "without_it_on_the_same_k_points": {"sizes_of_spin_moments_μB": {"Fe": 3.0, "Ni": 0.79, "Pt": 0.36}, "net_spin_moment_μB_per_formula_unit": 21.14}, "list_of_orders": [{"order": "parallel spins", "energy_meV_per_magnetic_atom": 0}, {"order": "spins opposed in none of the Fe2–Fe2 pairs at 2.50 Å, none of the Fe1–Fe1 pairs at 3.44 Å and half of the Fe2–Fe2 pairs at 3.67 Å", "energy_meV_per_magnetic_atom": 39}, {"order": "spins opposed in none of the Fe2–Fe2 pairs at 2.50 Å, all of the Fe1–Fe1 pairs at 3.44 Å and none of the Fe2–Fe2 pairs at 3.67 Å", "energy_meV_per_magnetic_atom": 72}, {"order": "spins opposed in all of the Fe2–Fe2 pairs at 2.50 Å, none of the Fe1–Fe1 pairs at 3.44 Å and none of the Fe2–Fe2 pairs at 3.67 Å", "energy_meV_per_magnetic_atom": 131}]}, "structure": {"cell": {"a": 3.6, "b": 10.798, "c": 7.189}, "sites": [["Fe", "4k", 0, 0, 0.2392], ["Fe", "8n", 0, 0.3304, 0.2445], ["Ni", "2b", 0.5, 0, 0], ["Ni", "4i", 0, 0.1669, 0], ["Ni", "4j", 0, 0.171, 0.5], ["Pt", "2c", 0.5, 0, 0.5]], "relaxed_in": "r²SCAN", "starting_structure": "a calculated one from the Alexandria database"}, "ground_state": {"method": "r²SCAN", "program": "dft", "energy_above_hull_meV_per_atom": 8}, "notes_on_the_results": {"notes": ["By their coarse meshes of k-points, the list's energies can be several meV off.", "The polarisation is averaged over about 0.1 eV, and is negative since it favours the minority spin.", "This is the lowest state found from 26 collinear starts. The list's distances and energies, per Fe or Ni atom, are from rougher runs with fewer k-points, on the structure relaxed from parallel spins. With the two compared states relaxed and with the full k-points, the best other state lies 37 meV per Fe or Ni atom higher. The best other state turns over less often than the simplest orders do, as with two layers up and two down, or unevenly, as with one spin in four. Against parallel spins, the lowest of the simplest lies at +127 meV per Fe or Ni atom with the full k-points. The list leaves out further states, from +128 up."]}}